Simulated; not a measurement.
{"formula": "Cs3NaBe2F8", "space_group": "P-3m1", "property": "orbital make-up of the electronic states", "method": {"name": "r²SCAN, with Löwdin's projections of the states", "program": "our DFT code", "known_error": "In our tests on 61 crystals, our DFT code and VASP agreed within 0.05 eV on a centre and 1 point on a share nine times in ten, but another choice of orbitals often changes a share by 10 to 60% of itself, and typically moves a centre by 0.1 eV, or by 0.3 for an early metal's d and 0.7 for a metal's p."}, "notes": ["Our DFT code projects the states on free atoms' orbitals, made orthogonal by Löwdin's method, and our own script averages over energy, so counts and shares are approximate.", "A shell's centre is the mean energy of the middle 80% of its filled states, over all its element's atoms, and its marks are the means around their 10% and 90% points. Its count includes its share of the bonds, so a formally empty shell has one too.", "What a shell has below the lowest energy that is counted, as in the 2s bands of N, O and F, is left out, so its count can be short.", "Energies are from the valence-band top, and states are counted down to −12 eV, or −17 for Cs 5p. A shell may have gaps between its marks, so its centre is a mean and needn't be a level. Weight in a distant band can pull a mark far out, and the centre too.", "The shares of the highest filled and the lowest empty state are means over any states that are degenerate with them. Those within 0.3 eV can differ, since a flatter band nearby can outweigh that state.", "The empty d shell of Cs isn't projected on, so the other atoms' shares take in part of that weight.", "These states are calculated without spin–orbit coupling, which would split Cs 5p.", "The remaining notes are on the crystal's structure and ground state.", "The gap of a halide in r²SCAN is typically 25 to 35% too narrow, by our tests."], "caution": "Some of these results are doubtful; see the notes after them.", "structure": {"cell": {"a": 5.931, "c": 7.857}, "sites": [["Cs", "1a", 0, 0, 0], ["Cs", "2d", "1/3", "2/3", 0.3026], ["Na", "1b", 0, 0, 0.5], ["Be", "2d", "1/3", "2/3", 0.7369], ["F", "2d", "1/3", "2/3", 0.9311], ["F", "6i", 0.1896, 0.8104, 0.6677]], "relaxed_in": "r²SCAN", "starting_structure": "a calculated one, made by putting other elements into a structure from the Materials Project or the Crystallography Open Database and relaxing it with the learned potential PET-OMat"}, "values": {"filled_shells": {"Cs 5p": {"electrons_per_atom": 5.9, "centre_eV": -4.45, "lower_mark_eV": -5.0, "upper_mark_eV": -2.7}, "F 2p": {"electrons_per_atom": 5.7, "centre_eV": -1.18, "lower_mark_eV": -2.9, "upper_mark_eV": -0.2}}, "shares_within_0.3_eV_of_the_valence_band_top_percent": {"F 2p": 98, "the rest": 2}, "shares_within_0.3_eV_of_the_conduction_band_bottom_percent": {"F 2p": 1, "the rest": 99}, "shares_of_the_highest_filled_state_percent": {"F 2p": 98, "the rest": 2}, "shares_of_the_lowest_empty_state_percent": {"the rest": 100}}, "ground_state": {"method": "r²SCAN", "program": "our DFT code", "energy_above_hull_meV_per_atom": 5, "magnetic_order": "none"}, "notes_on_the_results": {"notes": ["The highest energy at which Cs 5p holds most of the states is −3.88 eV, and the next band begins 0.50 eV above that.", "The rest of the states lies in shells that aren't named, such as most elements' outer s, or in no orbital, as between the atoms. At the conduction-band bottom it is so large that the named shells are a poor description. Most metals' empty p shells aren't projected on, so their neighbours' counts and shares take in part of that weight."]}, "run_times": {"this_property": ["Our DFT code, r²SCAN single point with density of states (14 atoms, 100 k-points, 847-point k-mesh for the density of states): 6 s on 16 vCPUs (AMD EPYC)."]}}